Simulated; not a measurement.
{"formula": "Ga2TiO5", "space_group": "C2/c", "property": "dielectric response", "method": {"name": "r²SCAN perturbation theory, at 0 K", "program": "dft", "known_error": "In our tests against measurements, in r²SCAN, electronic permittivities under 5, in transition metals' compounds, were typically 10% off (4 crystals), and static ones over 40 were from 6 to 130% too high, the largest worst (8, mostly measured at room temperature)."}, "notes": ["The indices and the reflectance, at normal incidence, hold well below the gap and above the vibrations, and the polarisability is by Clausius and Mossotti's relation. A single permittivity is a mean over directions, and the single index and the reflectance follow from the mean electronic permittivity. The principal indices are listed lowest first, and the birefringence is their spread.", "Tensors have x along a and y in the plane of a and b, and a Born tensor is that of the atom at its site's listed position, with a row for each direction of the field. An element's sites are numbered in the structure's order.", "The listed frequencies are harmonic, at Γ and transverse, with each degenerate set given once. Stability away from Γ wasn't calculated.", "The remaining notes are on the crystal's structure and ground state.", "The gap in r²SCAN is typically 20 to 30% too narrow, by our tests."], "caution": "The crystal's structure or ground state is in some doubt; see the notes after the results.", "values": {"static_permittivity": 68.5, "electronic_permittivity": 4.97, "ionic_permittivity": 63.5, "refractive_index": 2.23, "principal_refractive_indices": [2.16, 2.226, 2.302], "birefringence": 0.143, "reflectance_below_the_gap": 0.145, "electronic_polarisability_Å3_per_formula_unit": 11.0, "static_permittivity_tensor": [[22.3, 0, -14.7], [0, 82.4, 0], [-14.7, 0, 101]], "electronic_permittivity_tensor": [[4.74, 0, 0.13], [0, 5.3, 0], [0.13, 0, 4.88]], "born_charges_e": [{"site": "Ga", "mean": 3.49, "tensor": [[3.41, 0.31, 0.16], [0.02, 3.7, -0.37], [0.11, 0.17, 3.36]]}, {"site": "Ti", "mean": 5.8, "tensor": [[5.22, 0.46, 0.08], [-0.16, 6.29, -0.16], [0.22, -0.06, 5.89]]}, {"site": "O1", "mean": -2.81, "tensor": [[-1.95, 0, 1.03], [0, -2.84, 0], [0.98, 0, -3.63]]}, {"site": "O2", "mean": -2.55, "tensor": [[-1.99, -0.84, 0.26], [-0.65, -3.2, 0.15], [0.29, 0.47, -2.45]]}, {"site": "O3", "mean": -2.44, "tensor": [[-3.06, -0.14, -0.98], [-0.22, -2.22, -0.36], [-1.0, -0.46, -2.03]]}], "infrared_active_frequencies_cm-1": [73, 94, 159, 166, 179, 195, 234, 243, 301, 328, 329, 351, 386, 390, 396, 411, 428, 433, 525, 545, 587, 620, 701, 711], "permittivity_that_each_adds": [26.0, 18.6, 1.74, 0.0, 0.57, 3.51, 4.54, 1.34, 0.31, 0.66, 0.03, 0.61, 0.7, 1.51, 0.76, 0.53, 1.22, 0.2, 0.15, 0.0, 0.29, 0.11, 0.14, 0.01], "other_optical_frequencies_cm-1": [128, 140, 182, 196, 258, 260, 277, 319, 356, 366, 400, 426, 465, 492, 539, 564, 572, 629, 651, 732, 769], "highest_polar_longitudinal_frequency_cm-1": 821}, "structure": {"cell": {"a": 9.965, "b": 4.98, "c": 6.964, "beta": 110.38}, "sites": [["Ga", "8f", 0.1367, 0.4977, 0.2265], ["Ti", "4a", 0, 0, 0], ["O", "4e", 0, 0.8021, 0.25], ["O", "8f", 0.0855, 0.3348, 0.4497], ["O", "8f", 0.185, 0.1546, 0.1494]], "relaxed_in": "r²SCAN", "starting_structure": "a calculated one from the Alexandria database"}, "ground_state": {"method": "r²SCAN", "program": "dft", "energy_above_hull_meV_per_atom": 64, "magnetic_order": "none"}, "notes_on_the_results": {"notes": ["Of the 63.5 that the ions add to the mean permittivity, 26.0 comes from the vibration at 73 cm⁻¹ (kinetic energy 71% Ti, 16% Ga and 12% O) and 18.6 from that at 94 cm⁻¹ (45% O, 36% Ti and 19% Ga). The polar vibrations' mean frequency, weighted by what each adds and taken over inverse squares, is 93 cm⁻¹.", "The lowest optical vibration's kinetic energy is 71% Ti, 16% Ga and 12% O, and the highest one's 97% O.", "The structure's symmetry forbids piezoelectricity.", "The remaining notes are on the crystal's structure and ground state.", "Another structure of this formula, one from the Materials Project in space group P2_1, lies 24 meV per atom below the crystal."]}, "run_times": {"this_property": ["r²SCAN DFPT Γ-point phonons, permittivity and Born charges with their ground state (16 atoms, 72 k-points, further k-points of its own for the field's response): 39 s on 16 vCPUs (Intel Xeon).", "r²SCAN DFPT Γ-point phonons with their ground state (16 atoms, 240 k-points): 88 s on 16 vCPUs (Intel Xeon).", "Together these used 34 vCPU-minutes."]}}